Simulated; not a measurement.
{"formula": "V2O5", "space_group": "Pmmn", "property": "relaxed structure and formation energy", "method": {"name": "r²SCAN+rVV10", "program": "dft", "known_error": "On layered crystals in our tests, it missed measured formation enthalpies by 0.08 eV per atom and volumes by 1.9% on average. Its competing phases and elements may have used one too. Put on one zero, their energies agreed within 0.13 meV per atom in nine of ten, but about one magnetic run in fifty ended in another state."}, "notes": ["The hull is built from a list of measured and predicted phases of these elements, in the same method. Most of those were relaxed by a learned potential and then loosely by DFT, which in a few left the potential's cell as it was.", "In our tests the cohesive energies of 22 transition metals missed by 0.4 eV per atom on average, and a compound carries its elements' errors in proportion.", "A label such as O1 counts that element's sites, in the structure's order.", "The formation energy is relative to bcc V and O₂ molecules.", "A real form can lie above another if it is made at high pressure or temperature. DFT can also misrank two forms, as r²SCAN puts rutile above anatase, and hcp Co above bcc.", "In our tests on thirteen oxides of pentavalent V, the gap in r²SCAN was from 13% narrower than the measured one to 30% wider, and more often wider."], "caution": "Some of these results are doubtful; see the notes after them.", "structure": {"origin_choice": 2, "cell": {"a": 3.535, "b": 11.564, "c": 4.222}, "sites": [["V", "4e", 0.25, 0.1018, 0.1118], ["O", "2a", 0.25, 0.25, 0.0064], ["O", "4e", 0.25, 0.1032, 0.4852], ["O", "4e", 0.25, 0.5687, 0.9962]], "relaxed_in": "r²SCAN+rVV10", "before_relaxation": {"source": "a calculated one from the Materials Project", "space_group": "Pnma", "cell": {"a": 9.689, "b": 11.578, "c": 3.617}, "sites": [["V", "8d", 0.2007, 0.1029, 0.1553], ["O", "4c", 0.2649, 0.25, 0.1489], ["O", "8d", 0.0359, 0.1155, 0.1595], ["O", "8d", 0.2485, 0.0682, 0.6549]]}}, "values": {"formation_energy_eV_per_atom": -2.493, "energy_above_hull_meV_per_atom": 13, "cohesive_energy_eV_per_atom": 5.94, "band_gap_eV": 2.05, "gap_is_direct": false, "least_direct_gap_eV": 2.37, "density_g_per_cm3": 3.5, "volume_Å3_per_atom": 12.33, "magnetic_order": "none", "dimensions_of_bonding": 3, "is_polar": false, "nearest_neighbours_Å": {"V–O": 1.58}, "neighbours": {"V": "5 O (1 at 1.58 and 4 at 1.77 to 2.03 Å) [distorted VO₅ square pyramid; 1 more O at 2.65 Å]", "O1": "2 V at 1.77 Å (151° apart)", "O2": "1 V at 1.58 Å", "O3": "3 V (2 at 1.87 and 1 at 2.03 Å)"}, "shortest_distances_of_other_pairs_Å": {"V–V": 3.09}, "lowest_mixture_of_other_formulas": [{"formula": "V3O7", "space_group": "I4/mmm", "share_of_atoms": 0.952, "formation_energy_eV_per_atom": -2.563, "structure_is_from": "the Materials Project"}, {"formula": "O2", "space_group": "C2/m", "share_of_atoms": 0.048, "formation_energy_eV_per_atom": -0.068, "structure_is_from": "the Materials Project"}], "energy_above_that_mixture_meV_per_atom": -49}, "measured": ["Measured at 292 K: a = 3.564 Å, b = 11.512 Å and c = 4.368 Å (Enjalbert and Galy, Acta Crystallographica C, 1986; COD 2020756). The relaxed volume is 3.7% smaller. In the measured cell, the relaxed fractional coordinates put every atom within 0.08 Å of its measured place.", "The measured enthalpy of formation is −2.295 eV per atom, at room temperature, taken here to be of the form with space group Pmmn (quoted by Friedrich et al., arXiv:1811.08952, 2018).", "The measured optical gap is 2.35 eV, at an unstated temperature, from Tauc plots of absorption spectra, on a single crystal, taken here to be of the form with space group Pmmn (quoted by Gorelov et al., arXiv:2204.13580, 2022).", "The measured melting point is 951 K, by drop calorimetry (Ferrante and Mrazek, Bureau of Mines Report of Investigations 9039, 1986).", "The measured heat capacity is 18.23 J/(K·mol of atoms), at 298 K, by drop calorimetry (Cook, Journal of the American Chemical Society, 1947).", "The measured standard entropy is 18.71 J/(K·mol of atoms), at 298 K (quoted by the CRC Handbook of Chemistry and Physics, 2000).", "The measured highest Raman-active phonon that isn't an LO mode is 994 cm⁻¹, by Raman spectroscopy, on a powder (Ruan et al., Nature Communications, 2022).", "The measured quadrupole coupling of its V atoms is 0.805 MHz, for ⁵¹V, by nuclear magnetic resonance, on a single crystal (quoted by Bräuniger, Molecules, 2024).", "The measured isotropic chemical shift of its V atoms is −615 ppm, relative to liquid VOCl₃, at room temperature, by magic-angle-spinning NMR, on a powder (Hands et al., Nature Communications, 2026).", "The measured asymmetry of the field gradient of its V atoms is 0.04, by nuclear magnetic resonance, on a single crystal (quoted by Bräuniger, Molecules, 2024).", "The measured heat of fusion is 9.38 kJ per mole of atoms, at 951 K, by drop calorimetry, on a powder (Ferrante and Mrazek, Bureau of Mines Report of Investigations 9039, 1986).", "A measured enthalpy of formation is usually for about 298 K, and from the elements in their standard states. It includes zero-point motion and the heat that the compound and its elements take up from 0 K, which a calculated formation energy leaves out.", "Measured: band gap 2.2 eV.", "Measured: band gap 2.17 eV (n-type, bulk oxide).", "Measured: cohesive energy 5.68 eV per atom (atomization enthalpy at 298 K, from measured heats, thermochemical cycle).", "Measured: cohesive energy 3802 kJ/mol (orthorhombic, atomization energy at 0 K).", "Measured: density 3.36 g/cm³ (293 K).", "Measured: density 3.357 g/cm³ (rhombic, 291 K).", "Measured: formation enthalpy -370.6 kcal/mol (298.15 K).", "Measured: formation enthalpy -373 kcal/mol (298 K).", "Measured: optical gap 2.3 eV (orthorhombic layered (Pmmn), single crystal, 300 K, transmission EELS).", "Measured: smallest direct gap 2.3 eV (powder, diffuse reflectance).", "Measured: volume 12.91 Å³/atom (diffraction).", "Measured: volume 12.65 Å³/atom (diffraction)."], "notes_on_the_results": {"notes": ["DFT reaches this structure both by itself and after a learned potential has taken the relaxation's first steps. No distortion of lower symmetry was looked for, except any that an order of spins or orbitals brings, so the crystal may be unstable against one.", "The crystal's relaxation began in space group Pnma with 28 atoms in the primitive cell, and ended within 0.03 Å of the higher symmetry of space group Pmmn.", "Through its 5 O, V shares edges with 2 V, and corners with 3 V (V–O–V 143 to 151°).", "The strongest bonds, judged by their lengths, form layers, but the longer bonds between those add up to enough for the network to count as three-dimensional. They wouldn't if all were about 0.1 Å longer, so calling it three-dimensional says little about how firmly the layers hold.", "The crystal lies 13 meV per atom above another structure of this formula, one from our own calculations in space group P4/n. That structure has a formation energy of −2.507 eV per atom and 12.1 Å³ per atom, and is listed with 14 atoms in its primitive cell. On its own mesh of k-points, that structure's gap is 1.6 eV in r²SCAN+rVV10.", "The relaxed crystal is itself among the listed phases, one from the Materials Project, and the Materials Project or the COD lists a sample in its space group.", "No moments survive from a start with parallel spins.", "The band gap is indirect, from a point near k = (0.47, 0, 0.5) to Γ. The least direct gap lies at the zone-boundary point k = (0, 0, 0.5). Here k is in the reciprocal axes of the conventional cell."]}, "run_times": {"relaxation_and_ground_state": ["The learned potential PET-OMat, first guess at the structure, which DFT may not use (28 atoms): 10 s on 4 vCPUs (Intel Xeon).", "r²SCAN+rVV10 single point, 2 runs (28 atoms, 24 k-points, spin-polarised): 8 to 10 s each on 16 vCPUs (AMD EPYC).", "r²SCAN+rVV10 single point (14 atoms, 48 k-points, spin-polarised): 13 s on 4 vCPUs (AMD EPYC).", "r²SCAN+rVV10 relaxation, 6 runs: from 7 s (28 atoms, 20 k-points, 4 steps) to 15 s (28 atoms, 24 k-points, 9 steps) on 16 vCPUs (AMD EPYC), summing to 60 s.", "r²SCAN+rVV10 relaxation (14 atoms, 48 k-points, 2 steps): 8 s on 4 vCPUs (AMD EPYC).", "r²SCAN+rVV10 single point with band energies (14 atoms, 48 k-points, bands at 97 k-points): 7 s on 16 vCPUs (AMD EPYC).", "r²SCAN+rVV10 single point with band energies, 2 runs (14 atoms, 48 k-points): 6 s (bands at 8 k-points) and 7 s (bands at 31 k-points) on 4 vCPUs (AMD EPYC).", "Together these used 26 vCPU-minutes."]}}